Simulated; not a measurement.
{"formula": "Y6PtAu5", "space_group": "Immm", "property": "optical response and colour of a metal", "method": {"name": "r²SCAN", "program": "dft", "known_error": "In our tests on 21 metals, its reflectance near 633 nm missed the measured one by 4 percentage points in the median, but by 19 to 28 in copper, TiN and AuAl₂, and in an earlier test by 38 in VN."}, "notes": ["The spectrum is that of independent particles, without local fields or spin–orbit coupling. The free electrons' damping isn't calculated, but taken as 0.1 eV. The transitions between bands are smeared by 0.1 eV, and their lifetimes, which would smooth peaks and dips, are left out.", "A reflectance is a flat surface's at normal incidence, and the colour is that of its mirror reflection in daylight. They and ε are means over polarisations. The film is free-standing and has that mean ε, and the sunlight is AM1.5G. The sphere is far smaller than the wavelength, and a value for a range is a mean over photon energy. The dip is the lowest clear local minimum from 390 to 750 nm, and its place is only rough.", "r²SCAN puts the filled d bands of Au too high, so any transitions from them begin too low, in a true metal by some tenths of an eV.", "The lowest plasmon is taken as the first energy at which ε₁ rises through zero with an ε₂ under 2, or under 5 if that zero is sharp. The strongest peak of energy loss can lie far higher. Over 8 eV ε₁ often grazes zero, so the plasmon can be many eV wide, and another zero could have counted. Its energy hasn't been tested against measurement."], "values": {"unscreened_plasma_energy_of_free_electrons_eV": 4.97, "least_unscreened_plasma_energy_over_polarisations_eV": 4.78, "polarisation_of_plasmon_and_onset": "none, as they are those of the mean ε", "lowest_plasmon_eV": 12.04, "interband_onset_eV": null, "reflectance_percent": {"450 nm": 30, "550 nm": 36, "633 nm": 49, "650 nm": 55}, "permittivity_at_633_nm": {"ε1": -3.2, "ε2": 5.0}, "dip_in_reflectance": {"wavelength_nm": 400, "reflectance_percent": 29}, "interband_ε2": {"0.5 eV": 59, "0.75 eV": 41, "1 eV": 25, "1.25 eV": 11, "1.5 eV": 5.8, "2 eV": 4.9, "3 eV": 6.4, "5 eV": 8.1}, "plasmonic_quality_−ε1/ε2_at_633_nm": 0.63, "colour_CIELAB": {"L*": 68, "a*": 8, "b*": 10, "C*": 13}, "sunlight_absorbed_by_an_opaque_piece_percent": 37, "daylight_through_a_10_nm_film_percent": 56, "width_of_hyperbolic_range_eV": 0.0, "absorption_of_a_small_sphere_in_water_um2_per_um3": {"400 to 700 nm": 31, "700 to 1350 nm": 5.5}, "mean_interband_ε2_from_800_to_2500_nm": 26}, "structure": {"cell": {"a": 5.042, "b": 7.153, "c": 15.112}, "sites": [["Y", "4g", 0, 0.2432, 0], ["Y", "8l", 0, 0.2537, 0.3363], ["Pt", "2b", 0, 0.5, 0.5], ["Au", "2c", 0.5, 0.5, 0], ["Au", "4i", 0, 0, 0.1727], ["Au", "4j", 0.5, 0, 0.3347]], "relaxed_in": "r²SCAN", "starting_structure": "a calculated one from the Alexandria database"}, "ground_state": {"method": "r²SCAN", "program": "dft", "energy_above_hull_meV_per_atom": 49, "magnetic_order": "none"}, "notes_on_the_results": {"notes": ["The free electrons' plasma energy is 4.97 eV (5.0 along a, 5.1 along b and 4.8 along c). The mean ε₁ first rises through zero at 2.33 eV, but with an ε₂ of 6.2 that is too damped to count as a plasmon. The lowest zero that is sharp, or has little loss, is the plasmon at 12.04 eV.", "Up to 8 eV, the mean ε₂ of the transitions between bands has a local peak of 9.2 at 3.8 eV. It is already over 1 at 0.3 eV, the lowest energy that is looked at, so no onset is given. A clear window, in which it stays under 1 just above the plasmon, is looked for only where the plasmon lies under 5 eV.", "Between 0.5 and 5 eV, a small sphere of it in water absorbs with its most prominent peak at 1.92 eV, where its cross-section for each volume is 43 μm² per μm³ and ε is −3.7 + 4.7i for the polarisation that absorbs most. The sphere's plasmon needs ε₁ near −3.5 and a small ε₂.", "From 5.85 eV to 5.94 eV, ε₁ is negative for one polarisation and positive for another. But to count as hyperbolic it has to be larger in size than ε₂ in both, and no such range is 0.05 eV wide. Within that stretch it comes nearest at 5.90 eV, where ε is −0.25 + 7.6i along a, 0.23 + 7.7i along b and −0.13 + 7.6i along c."]}, "run_times": {"this_property": ["r²SCAN single point with independent-particle optics (12 atoms, 240 k-points, 120-point k-mesh for the optics, 204 bands, k·p interpolation between the k-points): 2.9 min on 4 vCPUs (AMD EPYC)."]}}